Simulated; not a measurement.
{"formula": "Sr3IrAg", "space_group": "C2/m", "property": "Bader charges", "method": {"name": "r²SCAN, with Bader's analysis of the density", "program": "our DFT code", "known_error": "In our tests on over 100 crystals, our DFT code's and VASP's mean charges of an element differed by 0.01 e in the median, and by about 0.3 e at most, in perchlorates, where our DFT code's match a calculation with all the electrons."}, "notes": ["Sites are numbered by element in the order of the structure's list, and are given only where an element's atoms differ by 0.05 e or more.", "A Bader charge is not an oxidation state: in a salt it's usually smaller, and in an alloy it also counts how the atoms share the space.", "Our own script averages the atoms' charges, and gives any maximum of the density on a bond between two like atoms of a non-metal or metalloid to those atoms.", "Electrons between the atoms, as in an electride, count as an atom's unless the density has a maximum there.", "The values leave out spin–orbit coupling.", "The remaining notes are on the crystal's structure and ground state.", "r²SCAN can give a metal moments that are too large, or that the real one lacks, and can choose the wrong order."], "caution": "The crystal's structure or ground state is in some doubt; see the notes after the results.", "structure": {"cell": {"a": 17.296, "b": 4.481, "c": 8.974, "beta": 90.53}, "sites": [["Sr", "4i", 0.067, 0, 0.1895], ["Sr", "4i", 0.2335, 0, 0.8046], ["Sr", "4i", 0.3963, 0, 0.4358], ["Ir", "4i", 0.2289, 0, 0.4638], ["Ag", "4i", 0.4221, 0, 0.0713]], "relaxed_in": "r²SCAN", "starting_structure": "a calculated one from the Alexandria database"}, "values": {"mean_charges_e": {"Sr": 1.09, "Ir": -1.63, "Ag": -1.65}, "charges_of_unlike_sites_e": {"Sr1": 1.14, "Sr2": 1.23, "Sr3": 0.91}, "mean_basin_volumes_Å3": {"Sr": 28.2, "Ir": 38.4, "Ag": 50.9}}, "ground_state": {"method": "r²SCAN", "program": "our DFT code", "energy_above_hull_meV_per_atom": 57, "magnetic_order": "ferromagnetic", "kind_of_order_is_decided_in_this_method": false}, "notes_on_the_results": {"notes": ["The remaining notes are on the crystal's structure and ground state.", "The magnetic order is undecided, since the lowest states are too close to rank with confidence."]}, "run_times": {"this_property": ["Our DFT code, r²SCAN single point with Bader charges (10 atoms, 320 k-points, spin-polarised): 2.1 min on 16 vCPUs (Intel Xeon)."]}}